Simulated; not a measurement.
{"formula": "TiVC", "space_group": "P3m1", "property": "magnetic moments under pressure", "method": {"name": "r²SCAN, from cells of slightly less and more volume with the shape and atoms relaxed, at 0 K", "program": "dft", "known_error": "In our tests of r²SCAN on three strongly magnetic metals, the net moment's fall with pressure was within 12% of the measured one in two of them, but three times too small in YFe₂, and in 29 crystals whose d ln m/d ln V was 1 or more, another meta-GGA found no magnetic order in half, and typically differed by a factor of two in the rest."}, "caution": "Some of these results are doubtful; see the notes after them.", "structure": {"cell": {"a": 2.958, "c": 4.703}, "sites": [["Ti", "1a", 0, 0, 0], ["V", "1b", "1/3", "2/3", 0.4965], ["C", "1c", "2/3", "1/3", 0.2646]], "relaxed_in": "r²SCAN", "starting_structure": "a calculated one from the Alexandria database"}, "values": {"log_moment_slope_with_log_volume": 3.04, "hydrostatic_bulk_modulus_GPa": 180}, "ground_state": {"method": "r²SCAN", "program": "dft", "energy_above_hull_meV_per_atom": 97, "magnetic_order": "ferromagnetic"}, "notes_on_the_results": {"notes": ["With 2% less and more volume (steps of 0.02 in ln V), and the shape and atoms relaxed, in the same magnetic order, the pressure changes by +3.78 and −3.42 GPa, which is a bulk modulus of 180 GPa. Each 1% of volume changes a by 0.32% and c by 0.36%.", "The integral of the spin density's size, which is 0.23 μB per atom, changes by −5.97% when squeezed and by +6.17% when stretched, so d ln m/d ln V is 3.04. The net moment changes by −0.034 and +0.034 μB per formula unit.", "Its elastic constants didn't settle whether the structure is mechanically stable, and these results are for it with its symmetry kept.", "The remaining notes are on the crystal's structure and ground state.", "DFT often gives a metal weak moments that the real one lacks, so this one's may not be real."]}, "run_times": {"this_property": ["r²SCAN relaxation in a fixed cell, 5 runs (3 atoms, 6,776 k-points, spin-polarised): from 14 s to 23 s (both of those: 1 step) on 16 vCPUs, summing to 96 s."]}}